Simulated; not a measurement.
{"series": "Capture at the (+3/+2) level of Ga_Zn in crystalline InGaZnO₄, with Ga and Zn ordered in rows, alone and with a neighbouring defect", "what_changes": "the neighbour", "about": "These values are gathered from the members' own records, and the series may have further members that aren't given here. A pair of members is compared in the methods that have both. The methods disagree on it if two put it in opposite orders, each by more than any stated margin, and it's otherwise too close to tell if one is within that margin. Signs are counted likewise. A percentage is null where the mean size is within the margin. Agreement between methods doesn't show that they're right.", "quantities": [{"quantity": "the level above the valence band, in eV", "methods_and_checks": ["DFT, in supercells of 120 to 224 sites, with the screened hybrid HSE06, r²SCAN with 1/ε∞ of exact exchange (DD-r²SCAN), the middle-range hybrid HISS and plain r²SCAN. Each has its own band edges and its own curves, along the line between the two charges' minima. A small v is a vacancy. HSE06's levels passed their lab check, missing 55 measured ones, mostly in Si, Ge and GaN, by 0.13 eV on average (10% of the gap), while HISS's and r²SCAN's failed it. HSE06's differences within a host missed by 0.14 eV, nearly their own mean size, its only three in oxides were about 0.4 eV too shallow, and no gate oxide or silicon nitride was checked."], "members": [{"member": "Ga_Zn–v_O", "note": "It lies on site 4 of O's 4 kinds (3 In and 1 Zn at a mean 2.12 Å in the crystal). +2 is never the stable charge. Its own record has further notes.", "HSE06": 2.42, "DD-r²SCAN": 3.02, "HISS": 3.15, "r²SCAN": 1.39}, {"member": "Ga_Zn–W_In", "note": "It lies on site 1 of In's 2 kinds (6 O at a mean 2.19 Å in the crystal). Its own record has further notes.", "HSE06": 2.35, "DD-r²SCAN": 2.8, "HISS": 2.77, "r²SCAN": 1.53}], "agreement": {"margin": 0.03, "all methods": {"on_each_member's_sign": {"agree": 2, "disagree": 0}, "on_each_pair's_order": {"agree": 0, "disagree": 1}}, "DD-r²SCAN against HSE06": {"on_each_member's_sign": {"agree": 2, "disagree": 0}, "on_each_pair's_order": {"agree": 1, "disagree": 0}, "mean_difference": 0.525, "mean_absolute_difference_as_percent_of_the_mean_size": 22.0, "mean_absolute_difference_in_changes_between_members_as_percent_of_their_mean_size": 214.3}, "HISS against HSE06": {"on_each_member's_sign": {"agree": 2, "disagree": 0}, "on_each_pair's_order": {"agree": 1, "disagree": 0}, "mean_difference": 0.575, "mean_absolute_difference_as_percent_of_the_mean_size": 24.1, "mean_absolute_difference_in_changes_between_members_as_percent_of_their_mean_size": 442.9}, "r²SCAN against HSE06": {"on_each_member's_sign": {"agree": 2, "disagree": 0}, "on_each_pair's_order": {"agree": 0, "disagree": 1}, "mean_difference": -0.925, "mean_absolute_difference_as_percent_of_the_mean_size": 38.8, "mean_absolute_difference_in_changes_between_members_as_percent_of_their_mean_size": 300.0}}}, {"quantity": "the mean of the two charges' relaxation energies, in eV", "methods_and_checks": ["DFT, in supercells of 120 to 224 sites, with the screened hybrid HSE06, r²SCAN with 1/ε∞ of exact exchange (DD-r²SCAN), the middle-range hybrid HISS and plain r²SCAN. Each has its own band edges and its own curves, along the line between the two charges' minima. A small v is a vacancy. These missed their lab check: 20 in HSE06, mostly in GaN, were too large by 0.17 eV on average (53% of their mean), as an offset and not a factor, though changes within a host were good to 28%."], "members": [{"member": "Ga_Zn–v_O", "note": "It lies on site 4 of O's 4 kinds (3 In and 1 Zn at a mean 2.12 Å in the crystal). +2 is never the stable charge. Its own record has further notes. HSE06's, DD-r²SCAN's, HISS's and r²SCAN's rest on an extended curve.", "HSE06": 0.86, "DD-r²SCAN": 0.94, "HISS": 1.0, "r²SCAN": 0.76}, {"member": "Ga_Zn–W_In", "note": "It lies on site 1 of In's 2 kinds (6 O at a mean 2.19 Å in the crystal). Its own record has further notes. HSE06's and r²SCAN's rest on an extended curve.", "HSE06": 0.96, "DD-r²SCAN": 1.04, "HISS": 1.11, "r²SCAN": 0.8}], "agreement": {"margin": 0.03, "all methods": {"on_each_member's_sign": {"agree": 2, "disagree": 0}, "on_each_pair's_order": {"agree": 1, "disagree": 0}}, "DD-r²SCAN against HSE06": {"on_each_member's_sign": {"agree": 2, "disagree": 0}, "on_each_pair's_order": {"agree": 1, "disagree": 0}, "mean_difference": 0.08, "mean_absolute_difference_as_percent_of_the_mean_size": 8.8, "mean_absolute_difference_in_changes_between_members_as_percent_of_their_mean_size": 0.0}, "HISS against HSE06": {"on_each_member's_sign": {"agree": 2, "disagree": 0}, "on_each_pair's_order": {"agree": 1, "disagree": 0}, "mean_difference": 0.145, "mean_absolute_difference_as_percent_of_the_mean_size": 15.9, "mean_absolute_difference_in_changes_between_members_as_percent_of_their_mean_size": 10.0}, "r²SCAN against HSE06": {"on_each_member's_sign": {"agree": 2, "disagree": 0}, "on_each_pair's_order": {"agree": 1, "disagree": 0}, "mean_difference": -0.13, "mean_absolute_difference_as_percent_of_the_mean_size": 14.3, "mean_absolute_difference_in_changes_between_members_as_percent_of_their_mean_size": 60.0}}}, {"quantity": "the classical barrier to capturing an electron, in eV, where the level is in the gap and the curves give one under 2.5", "methods_and_checks": ["DFT, in supercells of 120 to 224 sites, with the screened hybrid HSE06, r²SCAN with 1/ε∞ of exact exchange (DD-r²SCAN), the middle-range hybrid HISS and plain r²SCAN. Each has its own band edges and its own curves, along the line between the two charges' minima. A small v is a vacancy. These missed their lab check: half of 16 in HSE06 were 0.12 to 2.3 eV where the measured activation energy is under 0.09, so a high one doesn't show that the real capture is slow."], "members": [{"member": "Ga_Zn–v_O", "note": "It lies on site 4 of O's 4 kinds (3 In and 1 Zn at a mean 2.12 Å in the crystal). +2 is never the stable charge. Its own record has further notes. HSE06's, DD-r²SCAN's, HISS's and r²SCAN's rest on an extended curve.", "HSE06": 0.01, "DD-r²SCAN": 0.02, "HISS": 0.0, "r²SCAN": 0.03}, {"member": "Ga_Zn–W_In", "note": "It lies on site 1 of In's 2 kinds (6 O at a mean 2.19 Å in the crystal). Its own record has further notes. HSE06's, DD-r²SCAN's, HISS's and r²SCAN's rest on an extended curve.", "HSE06": 0.02, "DD-r²SCAN": 0.01, "HISS": 0.01, "r²SCAN": 0.08}], "agreement": {"margin": 0.03, "all methods": {"on_each_member's_sign": {"agree": 0, "disagree": 0, "too_close_to_tell": 2}, "on_each_pair's_order": {"agree": 0, "disagree": 0, "too_close_to_tell": 1}}, "DD-r²SCAN against HSE06": {"on_each_member's_sign": {"agree": 0, "disagree": 0, "too_close_to_tell": 2}, "on_each_pair's_order": {"agree": 0, "disagree": 0, "too_close_to_tell": 1}, "mean_difference": 0.0, "mean_absolute_difference_as_percent_of_the_mean_size": null, "mean_absolute_difference_in_changes_between_members_as_percent_of_their_mean_size": null}, "HISS against HSE06": {"on_each_member's_sign": {"agree": 0, "disagree": 0, "too_close_to_tell": 2}, "on_each_pair's_order": {"agree": 0, "disagree": 0, "too_close_to_tell": 1}, "mean_difference": -0.01, "mean_absolute_difference_as_percent_of_the_mean_size": null, "mean_absolute_difference_in_changes_between_members_as_percent_of_their_mean_size": null}, "r²SCAN against HSE06": {"on_each_member's_sign": {"agree": 0, "disagree": 0, "too_close_to_tell": 2}, "on_each_pair's_order": {"agree": 0, "disagree": 0, "too_close_to_tell": 1}, "mean_difference": 0.04, "mean_absolute_difference_as_percent_of_the_mean_size": null, "mean_absolute_difference_in_changes_between_members_as_percent_of_their_mean_size": null}}}, {"quantity": "the classical barrier to capturing a hole, in eV, where the level is in the gap and the curves give one under 2.5", "methods_and_checks": ["DFT, in supercells of 120 to 224 sites, with the screened hybrid HSE06, r²SCAN with 1/ε∞ of exact exchange (DD-r²SCAN), the middle-range hybrid HISS and plain r²SCAN. Each has its own band edges and its own curves, along the line between the two charges' minima. A small v is a vacancy. These missed their lab check: half of 16 in HSE06 were 0.12 to 2.3 eV where the measured activation energy is under 0.09, so a high one doesn't show that the real capture is slow."], "members": [{"member": "Ga_Zn–v_O", "note": "It lies on site 4 of O's 4 kinds (3 In and 1 Zn at a mean 2.12 Å in the crystal). +2 is never the stable charge. Its own record has further notes.", "r²SCAN": 0.08}, {"member": "Ga_Zn–W_In", "note": "It lies on site 1 of In's 2 kinds (6 O at a mean 2.19 Å in the crystal). Its own record has further notes. HSE06's, DD-r²SCAN's and HISS's rest on an extended curve."}]}]}